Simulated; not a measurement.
{"formula": "Na2Fe(AsO4)(CO3)", "space_group": "P2_1/m", "property": "electric field gradients and quadrupole couplings", "method": {"name": "r²SCAN+U (U = 2.5 eV on Fe)", "program": "dft", "known_error": "In our tests on 74 crystals, none a known magnet or with a U, 83 quadrupole couplings lay typically 10% from the measured ones, but small ones can be far off, and in four salts with nearly degenerate d orbitals Fe's Mössbauer splittings were mostly 1.6 to 3 times too large."}, "notes": ["The gradients are for atoms at rest. Vzz is the tensor's principal value of largest size. A coupling is the size of eQVzz/h, for the isotope's tabulated quadrupole moment Q (Stone, IAEA, INDC(NDS)-0833, 2021). A site's number counts its element's sites in the structure's order.", "The gradients are those of the magnetic state, whose order, uneven filling of the orbitals or slight distortion can give a site a gradient or an asymmetry that the structure's symmetry forbids. Where it makes a site's atoms differ, the largest is given. An NQR line leaves out the hyperfine field of that order, which would split it.", "The remaining notes are on the crystal's structure and ground state.", "In our tests on oxides, the gap in r²SCAN with a U missed measured ones by 0.5 eV on average, and was about as often too wide as too narrow.", "r²SCAN+U can choose the wrong magnetic order, or give one to a crystal that really has none."], "caution": "Some of these results are doubtful; see the notes after them.", "structure": {"cell": {"a": 5.265, "b": 6.707, "c": 8.993, "beta": 91.25}, "sites": [["Na", "4f", 0.2314, 0.0016, 0.2835], ["Fe", "2e", 0.788, 0.25, 0.148], ["C", "2e", 0.7221, 0.25, 0.4227], ["As", "2e", 0.2862, 0.25, 0.9248], ["O", "2e", 0.1548, 0.25, 0.0946], ["O", "2e", 0.5392, 0.25, 0.3211], ["O", "2e", 0.6085, 0.25, 0.9513], ["O", "2e", 0.6799, 0.25, 0.5585], ["O", "2e", 0.9476, 0.25, 0.3672], ["O", "4f", 0.1964, 0.048, 0.8274]], "relaxed_in": "r²SCAN+U (U = 2.5 eV on Fe)", "starting_structure": "a calculated one from the Materials Project"}, "values": {"sites": {"Na": {"Vzz_1e21_V_per_m2": 1.15, "asymmetry": 0.91, "isotope": "23Na", "quadrupole_coupling_size_MHz": 2.9, "highest_NQR_line_MHz": 1.64}, "Fe": {"Vzz_1e21_V_per_m2": -1.08, "asymmetry": 0.4}, "C": {"Vzz_1e21_V_per_m2": 3.01, "asymmetry": 0.34}, "As": {"Vzz_1e21_V_per_m2": -3.14, "asymmetry": 0.51, "Vzz_axis": "along b", "isotope": "75As", "quadrupole_coupling_size_MHz": 23.6, "highest_NQR_line_MHz": 12.3}, "O1": {"Vzz_1e21_V_per_m2": 12.4, "asymmetry": 0.32, "isotope": "17O", "quadrupole_coupling_size_MHz": 7.68, "highest_NQR_line_MHz": 2.26}, "O2": {"Vzz_1e21_V_per_m2": 11.1, "asymmetry": 0.15, "isotope": "17O", "quadrupole_coupling_size_MHz": 6.87, "highest_NQR_line_MHz": 2.05}, "O3": {"Vzz_1e21_V_per_m2": 12.1, "asymmetry": 0.39, "isotope": "17O", "quadrupole_coupling_size_MHz": 7.48, "highest_NQR_line_MHz": 2.18}, "O4": {"Vzz_1e21_V_per_m2": -12.6, "asymmetry": 0.78, "isotope": "17O", "quadrupole_coupling_size_MHz": 7.8, "highest_NQR_line_MHz": 2.14}, "O5": {"Vzz_1e21_V_per_m2": 10.9, "asymmetry": 0.34, "isotope": "17O", "quadrupole_coupling_size_MHz": 6.75, "highest_NQR_line_MHz": 1.98}, "O6": {"Vzz_1e21_V_per_m2": 13.3, "asymmetry": 0.2, "isotope": "17O", "quadrupole_coupling_size_MHz": 8.23, "highest_NQR_line_MHz": 2.45}}}, "ground_state": {"method": "r²SCAN+U", "program": "dft", "energy_above_hull_meV_per_atom": 13, "magnetic_order": "antiferromagnetic"}, "notes_on_the_results": {"notes": ["By Löwdin's projections, As's p orbital along the axis of Vzz holds 0.68 electrons, and the two across it 0.66 each on average. These counts move charge from anions to cations, so they compare only between sites with like neighbours, and to about 0.03 electron. In our tests an imbalance of under 0.2 electron followed the gradient poorly.", "Where the asymmetry is near 1, Vzz's sign and axis say little."]}, "run_times": {"this_property": ["r²SCAN+U single point with electric field gradients (48 atoms, 60 k-points, spin-polarised): 37 s on 16 vCPUs (AMD EPYC).", "r²SCAN+U single point (48 atoms, 60 k-points, spin-polarised): 52 s on 16 vCPUs (AMD EPYC).", "Together these used 24 vCPU-minutes."]}}